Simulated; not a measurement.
{"formula": "NaLi2LaBr6", "space_group": "R3", "property": "band gap", "method": {"name": "HSE06, without phonons or spin–orbit coupling, but for the values that name the coupling", "program": "dft"}, "notes": ["The change that spin–orbit coupling makes to the gap is from HSE06 made self-consistent with it.", "Coordinates of k are in the reciprocal axes of the conventional cell."], "structure": {"cell": {"a": 7.115, "c": 19.197}, "sites": [["Na", "3a", 0, 0, 0], ["Li", "3a", 0, 0, 0.2007], ["Li", "3a", 0, 0, 0.7006], ["La", "3a", 0, 0, 0.5041], ["Br", "9b", 0.0427, 0.3407, 0.7725], ["Br", "9b", 0.0427, 0.7039, 0.2734]], "relaxed_in": "r²SCAN+rVV10", "starting_structure": "a calculated one from the Alexandria database"}, "values": {"band_gap_eV": 5.5, "gap_type": "indirect", "valence_top_at": "Γ", "conduction_bottom_at": "zone-boundary point k = (0, 0.5, 1)", "least_direct_gap_eV": 5.6, "least_direct_gap_at": "zone-boundary point k = (0, 0.5, 1)", "band_gap_with_spin_orbit_eV": 5.33, "conduction_bottom_with_spin_orbit_at": "near k = (0.2, 0.4, 1)", "least_direct_gap_with_spin_orbit_eV": 5.52}, "ground_state": {"method": "r²SCAN+rVV10", "program": "dft", "energy_above_hull_meV_per_atom": 53, "band_gap_eV": 4.29, "magnetic_order": "none"}, "notes_on_the_results": {"on_the_method": {"known_error": "In our tests on ten ionic halides to which it gave 4 to 6 eV, HSE06 was 1.1 to 2.6 eV narrower than the measured band gap."}}, "run_times": {"this_property": ["HSE06 single point with band energies (10 atoms, 25 k-points, bands at 3 k-points): 17 s on 16 vCPUs (Intel Xeon).", "r²SCAN+SOC single point with band energies (10 atoms, 25 k-points, with a search for the band edges over many further k-points): 11 s on 16 vCPUs (Intel Xeon).", "HSE06+SOC single point with band energies (10 atoms, 25 k-points, bands at 3 k-points): 3.2 min on 16 vCPUs (Intel Xeon).", "r²SCAN single point, 2 runs (10 atoms): 6 s (50 k-points) and 9 s (162 k-points) on 4 vCPUs (AMD EPYC).", "r²SCAN single point with band energies, 2 runs (10 atoms, 50 k-points): 9 s (bands at 41 k-points) and 14 s (bands at 10 k-points) on 4 vCPUs.", "Together these used 61 vCPU-minutes."]}}